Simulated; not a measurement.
{"film": "amorphous Y₂Si₂O₇", "guest": "W", "method": "Plane-wave PAW DFT in our DFT code, at Γ, in fixed periodic cells with one added atom of the guest. Many starts were proposed by a learned potential, and r²SCAN found every structure here, with a cutoff of 330 eV, coarse grids and a held total spin. Energies are single points at those structures, with a free spin and the program's search for lower electronic states, in r²SCAN, r²SCAN+rVV10 and PBEsol at 570 eV, and in HSE06 and DD-PBE0 at 510 eV. (The cutoffs are smooth, and the program's warnings quote their upper ends, 10% higher.) Another method may prefer another site, spin or path than r²SCAN's. DD-PBE0 is PBE0 with 1/ε∞ of exact exchange, here 0.32. A full shell with a wide gap was tested for a magnetic state only in r²SCAN. There is no spin–orbit coupling, and no thermal or zero-point term. A cell's highest filled and lowest empty Kohn–Sham levels are given where they lie at the guest, shifted for its images, which can put them outside the gap.", "cells": "The film is modelled by 5 periodic cells, with no surface, which were chosen from 8 for a low energy and a wide gap. They were quenched from the melt, with springs to keep hot anions from pairing: 5 by the learned potential NEP89, under 1 GPa, at a median of about 9 K/ps. The learned potential PET-MAD-S 1.6 then annealed each briefly and kept whichever of 210 or more local disturbances lowered it, and r²SCAN+rVV10 relaxed it to zero stress. This record uses 2 of them.", "check_against_measurements": "We found no measured energy of solution or charge level to check these against. Ten ions' bonds in silica, two silicate glasses and As₂Se₃ were a mean of 3.7% from those in X-ray absorption, and mostly too long, which missed our mark of 3%. The measured ions have compensating charges nearby, which these lack, and six are in a glass of another composition.", "known_errors": "Cells scatter by a median 0.14 eV, and in 10 trials another seed's first search moved the stablest energy by a mean of 0.15 eV (each about 6% of a typical one), and at worst by 0.65 eV. In cells four times as large, 9 energies at charge +1 moved by a mean of 0.02 eV (about 1%), 16 at +2 by 0.10 eV (2%), and 10 at higher charges by 0.25 eV (5%), and at worst by 0.53 eV. About a tenth of charged sites have a potential that is centred away from the guest, and can be further off. VASP's r²SCAN, at the same structures, differed from 21 energies of solution by a mean of 0.04 eV (1.5%). A search twice as hard found a site over 0.1 eV lower for 16 of 81 charges, and ended that much higher for 3. Real films have rarer and deeper sites, and other defects, than a few small cells do, and their density may differ.", "film_alone": {"atoms_in_a_cell": {"O": 70, "Si": 20, "Y": 20}, "density_g_per_cm3": 4.04, "r²SCAN_permittivity_at_Γ_as_a_median_of_three_cells": {"static": 10.99, "optical": 3.09}, "gap_at_Γ_eV": {"r²SCAN": 4.9, "r²SCAN+rVV10": 4.79, "PBEsol": 4.26, "HSE06": 6.02, "DD-PBE0": 7.46}}, "definitions": "An energy of solution is that of moving one atom from its own crystal (bcc W, relaxed in each semilocal method on a dense mesh), or from the vacuum, to the lowest site found in a cell. Any electrons go to or from the middle of that method's gap. A real contact sets another Fermi level, and each eV higher adds the charge × 1 eV, so a negative energy needn't mean that the metal dissolves. A charge is the whole cell's, and needn't be the guest's oxidation state. Its images are corrected by Kumagai and Oba's scheme. Charges from 0 to +5 were tried. A learned potential relaxed over 100 starts in a cell, in its voids and its bonds, and at each charge r²SCAN relaxed the lowest few and some others. In cell 1 r²SCAN also started from low sites found there for Ir and Rh. In cell 2 r²SCAN also started from low sites found there for Al, Co and Ni. The guest replaces no atom, so a slow reaction with the film could end lower. A charge has values only if r²SCAN leaves no loose electron, hole or spin in the film in at least half of the cells, though the film's own bonds may take up or give a pair of electrons. A level under 0 or over the gap lies in a band. Two of the film's atoms count as bonded up to 0.33 Å over their covalent radii's sum, unless both are Si, Ge, B or P and they share two or more N, O or C neighbours. A bond is listed as broken or made only if their distance also changes by over 0.5 Å, and a metal's contacts with metals, Si or Ge aren't listed.", "stablest_charge_at_mid-gap": {"r²SCAN": "+3", "r²SCAN+rVV10": "+3", "PBEsol": "+4", "HSE06": "+4", "DD-PBE0": "+4"}, "its_mean_energy_of_solution_eV": {"from_its_crystal": {"r²SCAN": 1.59, "r²SCAN+rVV10": 1.35, "PBEsol": 1.96}, "from_the_free_atom": {"r²SCAN": -6.34, "r²SCAN+rVV10": -7.0, "PBEsol": -7.19, "HSE06": -6.93, "DD-PBE0": -7.37}}, "references'_moments_μB": {"the_free_atom": 6.0}, "mean_charge_levels_over_the_valence_edge_eV": {"r²SCAN": {"+5/+4": 1.66, "+4/+3": 2.37, "+3/+2": 3.28, "+2/+1": 3.33, "+1/0": 3.36}, "r²SCAN+rVV10": {"+5/+4": 1.66, "+4/+3": 2.36, "+3/+2": 3.26, "+2/+1": 3.33, "+1/0": 3.35}, "PBEsol": {"+5/+4": 1.62, "+4/+3": 2.26, "+3/+1": 2.78, "+1/0": 2.98}, "HSE06": {"+5/+4": 2.39, "+4/+3": 3.18, "+3/+1": 4.16, "+1/0": 4.25}, "DD-PBE0": {"+5/+4": 3.15, "+4/+3": 3.97, "+3/+1": 5.03, "+1/0": 5.14}}, "methods_agree_on": {"the_stablest_charge": false, "the_sign_from_its_crystal": true, "the_sign_from_the_free_atom": true}, "by_charge": {"0": {"mean_from_its_crystal_eV": {"r²SCAN": 4.22, "r²SCAN+rVV10": 4.1, "PBEsol": 4.24}, "mean_from_the_free_atom_eV": {"r²SCAN": -3.71, "r²SCAN+rVV10": -4.25, "PBEsol": -4.9, "HSE06": -3.22, "DD-PBE0": -3.12}, "r²SCAN_lowest_sites": {"cell 1": {"from_its_crystal_eV": 4.26, "film's_bonds_changed": {"broken": {"Y–O": 10, "Si–O": 1}, "made": {"Y–O": 8}}, "neighbours_Å": "O 1.98, O 2.18, O 2.18, O 2.31, Si 2.35", "guest's_Bader_charge_e": 1.05, "cell's_moment_μB": 2.0, "guest's_Hirshfeld_moment_μB": 1.45, "highest_filled_level": {"over_the_film's_valence_edge_eV": 3.43, "share_on_the_guest": 0.64}, "lowest_empty_level": {"over_the_film's_valence_edge_eV": 4.76, "share_on_the_guest": 0.42}, "atoms_within_3.6_Å_of_the_guest_xyz": "O 1.83 -0.72 -0.16; O -0.02 -1.25 1.78; O -2.13 0.37 -0.31; O -0.03 0.36 -2.29; Si 0.90 1.93 1.01; Y -0.93 0.38 3.01; Si -3.06 0.64 0.98; Si -0.52 -2.78 1.78; O -0.14 3.21 1.09; Y 2.26 -1.11 -2.29; Si 0.90 1.56 -2.90; O 2.35 2.56 0.55; O -2.82 -0.46 2.10; O 1.09 1.91 2.78"}, "cell 2": {"from_its_crystal_eV": 4.18, "film's_bonds_changed": {"broken": {"Y–O": 21, "Si–O": 3}, "made": {"Y–O": 23, "Si–O": 3}}, "neighbours_Å": "O 2.08, O 2.09, O 2.11, O 2.21, Si 2.45, O 2.80", "guest's_Bader_charge_e": 1.29, "cell's_moment_μB": 2.0, "guest's_Hirshfeld_moment_μB": 1.54, "highest_filled_level": {"over_the_film's_valence_edge_eV": 2.73, "share_on_the_guest": 0.46}, "lowest_empty_level": {"over_the_film's_valence_edge_eV": 4.04, "share_on_the_guest": 0.49}, "atoms_within_3.6_Å_of_the_guest_xyz": "O 0.24 -1.89 0.82; O -1.98 -0.42 -0.50; O 1.59 0.22 1.37; O -0.87 1.91 -0.68; Si 1.86 0.11 -1.59; O -0.91 -0.18 2.64; O 3.09 -0.20 -0.46; Si -3.38 0.04 0.19; Si -1.35 3.09 0.32; Y -2.25 0.85 -2.40; Si 3.17 0.88 0.88; Si 0.52 -3.38 0.25; Y 1.02 2.98 -1.61"}}}, "+1": {"mean_from_its_crystal_eV": {"r²SCAN": 3.3, "r²SCAN+rVV10": 3.15, "PBEsol": 3.4}, "mean_from_the_free_atom_eV": {"r²SCAN": -4.62, "r²SCAN+rVV10": -5.2, "PBEsol": -5.75, "HSE06": -4.46, "DD-PBE0": -4.53}, "r²SCAN_lowest_sites": {"cell 1": {"from_its_crystal_eV": 3.15, "charge_correction_in_that_eV": 0.12, "film's_bonds_changed": {"broken": {"Y–O": 9, "Si–O": 1}, "made": {"Y–O": 9}}, "neighbours_Å": "O 1.88, O 2.10, O 2.12, O 2.25, Si 2.37", "guest's_Bader_charge_e": 1.35, "cell's_moment_μB": 1.0, "guest's_Hirshfeld_moment_μB": 0.68, "highest_filled_level": {"over_the_film's_valence_edge_eV": 2.7, "share_on_the_guest": 0.56}, "lowest_empty_level": {"over_the_film's_valence_edge_eV": 3.86, "share_on_the_guest": 0.62}, "atoms_within_3.6_Å_of_the_guest_xyz": "O 1.78 -0.60 -0.18; O -0.21 -1.13 1.76; O -2.05 0.47 -0.26; O -0.03 0.44 -2.21; Si 0.85 1.94 1.06; Si -0.61 -2.70 1.78; Si -3.09 0.72 0.97; O -0.22 3.20 1.06; Si 0.89 1.64 -2.86; Y 2.26 -1.04 -2.33; Y -1.19 0.36 3.20; O 2.29 2.56 0.54; O 1.02 1.93 2.79; O 0.35 -3.47 0.69; O -2.94 -0.46 2.01"}, "cell 2": {"from_its_crystal_eV": 3.46, "charge_correction_in_that_eV": 0.18, "film's_bonds_changed": {"broken": {"Y–O": 21, "Si–O": 3}, "made": {"Y–O": 23, "Si–O": 3}}, "neighbours_Å": "O 2.04, O 2.08, O 2.09, O 2.22, O 2.46, Si 2.59", "guest's_Bader_charge_e": 1.69, "cell's_moment_μB": 3.0, "guest's_Hirshfeld_moment_μB": 2.26, "highest_filled_level": {"over_the_film's_valence_edge_eV": 2.15, "share_on_the_guest": 0.63}, "lowest_empty_level": {"over_the_film's_valence_edge_eV": 3.53, "share_on_the_guest": 0.45}, "atoms_within_3.6_Å_of_the_guest_xyz": "O 0.31 -1.89 0.70; O -1.92 -0.37 -0.68; O 1.68 0.28 1.22; O -0.68 1.94 -0.82; O -0.82 -0.10 2.31; Si 1.90 0.12 -1.76; O 3.14 -0.10 -0.66; Si -3.33 0.10 0.01; Si -1.23 3.14 0.13; Si 0.61 -3.34 0.04; Si 3.27 0.95 0.71; Si -1.79 -1.37 2.66; Y -2.17 0.94 -2.57; O -1.06 2.93 1.70; O -2.57 -2.02 1.40; Y 2.32 -1.77 2.07"}}}, "+2": {"mean_from_its_crystal_eV": {"r²SCAN": 2.42, "r²SCAN+rVV10": 2.22, "PBEsol": 2.77}, "mean_from_the_free_atom_eV": {"r²SCAN": -5.5, "r²SCAN+rVV10": -6.14, "PBEsol": -6.38, "HSE06": -5.56, "DD-PBE0": -5.73}, "r²SCAN_lowest_sites": {"cell 1": {"from_its_crystal_eV": 2.38, "charge_correction_in_that_eV": 0.51, "film's_bonds_changed": {"broken": {"Y–O": 10, "Si–O": 1}, "made": {"Y–O": 6, "Si–O": 1}}, "neighbours_Å": "O 1.96, O 2.01, O 2.12, O 2.15, O 2.45", "guest's_Bader_charge_e": 1.45, "cell's_moment_μB": 2.0, "guest's_Hirshfeld_moment_μB": 1.54, "highest_filled_level": {"over_the_film's_valence_edge_eV": 2.81, "share_on_the_guest": 0.59}, "lowest_empty_level": {"over_the_film's_valence_edge_eV": 4.03, "share_on_the_guest": 0.4}, "atoms_within_3.6_Å_of_the_guest_xyz": "O -0.83 -0.90 1.52; O 1.83 0.48 -0.69; O 0.72 -1.92 -0.52; O -0.18 2.14 -0.01; O -0.22 0.62 -2.36; Y 2.87 -1.24 0.45; Si -1.69 2.70 -0.27; Y 0.80 -0.09 3.17; O -2.84 1.72 0.28; Y -1.57 -2.90 0.61; O 2.70 0.38 2.03; Y -2.66 0.47 2.11; Y 2.01 2.64 -0.94; Si 0.43 -2.93 -1.78; Y 2.14 -0.39 -2.72; O -0.82 1.38 3.09"}, "cell 2": {"from_its_crystal_eV": 2.46, "charge_correction_in_that_eV": 0.18, "film's_bonds_changed": {"broken": {"Y–O": 29, "Si–O": 1}, "made": {"Y–O": 22, "Si–O": 2}}, "neighbours_Å": "O 1.94, O 2.10, O 2.12, O 2.21, O 2.22", "guest's_Bader_charge_e": 1.58, "cell's_moment_μB": 2.0, "guest's_Hirshfeld_moment_μB": 1.58, "highest_filled_level": {"over_the_film's_valence_edge_eV": 2.88, "share_on_the_guest": 0.65}, "lowest_empty_level": {"over_the_film's_valence_edge_eV": 4.17, "share_on_the_guest": 0.52}, "atoms_within_3.6_Å_of_the_guest_xyz": "O 0.15 1.92 -0.23; O -1.51 0.48 1.38; O 1.78 -0.24 -1.12; O 0.85 -1.18 1.67; O -0.73 -1.89 -0.91; Y -1.03 -0.52 -2.84; Si 0.52 2.87 1.03; O 0.50 1.91 2.40; Y -2.96 0.98 -0.34; Si -1.15 1.01 2.88; O -1.89 1.54 -2.19; Si 3.25 0.32 -0.58; O 3.18 0.42 1.02; Si -2.22 -2.47 -0.63; Si 1.01 -0.92 3.28; O -3.29 -1.40 0.05"}}}, "+3": {"mean_from_its_crystal_eV": {"r²SCAN": 1.59, "r²SCAN+rVV10": 1.35, "PBEsol": 2.09}, "mean_from_the_free_atom_eV": {"r²SCAN": -6.34, "r²SCAN+rVV10": -7.0, "PBEsol": -7.05, "HSE06": -6.76, "DD-PBE0": -7.13}, "r²SCAN_lowest_sites": {"cell 1": {"from_its_crystal_eV": 1.58, "charge_correction_in_that_eV": 1.21, "film's_bonds_changed": {"broken": {"Y–O": 10, "Si–O": 1}, "made": {"Y–O": 5, "Si–O": 1}}, "neighbours_Å": "O 1.96, O 1.99, O 2.13, O 2.14, O 2.19", "guest's_Bader_charge_e": 1.9, "cell's_moment_μB": 3.0, "guest's_Hirshfeld_moment_μB": 2.22, "highest_filled_level": {"over_the_film's_valence_edge_eV": 2.12, "share_on_the_guest": 0.6}, "lowest_empty_level": {"over_the_film's_valence_edge_eV": 3.68, "share_on_the_guest": 0.43}, "atoms_within_3.6_Å_of_the_guest_xyz": "O 1.85 0.40 -0.51; O -0.65 -0.81 1.69; O 0.83 -1.95 -0.27; O -0.15 2.13 0.15; O -0.30 0.59 -2.09; Si -1.66 2.69 -0.06; O -2.78 1.65 0.46; O 2.50 0.26 2.18; Y 3.00 -1.35 0.66; Si 0.52 -2.97 -1.52; Y -1.48 -2.94 0.88; Y 2.08 2.61 -0.72; Y 2.30 -0.48 -2.53; Si -1.07 1.85 -2.77; Y -2.60 0.47 2.33; O 0.64 -2.06 -2.86"}, "cell 2": {"from_its_crystal_eV": 1.59, "charge_correction_in_that_eV": 0.73, "film's_bonds_changed": {"broken": {"Y–O": 28, "Si–O": 1}, "made": {"Y–O": 21, "Si–O": 2}}, "neighbours_Å": "O 1.94, O 2.10, O 2.11, O 2.13, O 2.16", "guest's_Bader_charge_e": 2.0, "cell's_moment_μB": 3.0, "guest's_Hirshfeld_moment_μB": 2.22, "highest_filled_level": {"over_the_film's_valence_edge_eV": 2.26, "share_on_the_guest": 0.64}, "lowest_empty_level": {"over_the_film's_valence_edge_eV": 3.74, "share_on_the_guest": 0.57}, "atoms_within_3.6_Å_of_the_guest_xyz": "O 0.19 1.90 -0.34; O 1.71 -0.31 -1.18; O -1.63 0.46 1.26; O 0.75 -1.23 1.56; O -1.03 -1.63 -0.98; O 0.39 1.76 2.28; Si 0.45 2.81 0.98; O -1.95 1.30 -2.12; Si -1.24 0.93 2.79; O 3.07 0.36 0.98; Si 3.17 0.25 -0.62; Y -1.11 -0.62 -3.07; Y -3.26 0.93 -0.35; Si 0.90 -1.02 3.19; Si -2.41 -2.45 -0.69"}}}, "+4": {"mean_from_its_crystal_eV": {"r²SCAN": 1.66, "r²SCAN+rVV10": 1.38, "PBEsol": 1.96}, "mean_from_the_free_atom_eV": {"r²SCAN": -6.27, "r²SCAN+rVV10": -6.97, "PBEsol": -7.19, "HSE06": -6.93, "DD-PBE0": -7.37}, "r²SCAN_lowest_sites": {"cell 1": {"from_its_crystal_eV": 1.71, "charge_correction_in_that_eV": 2.16, "film's_bonds_changed": {"broken": {"Y–O": 9, "Si–O": 1}, "made": {"Y–O": 5, "Si–O": 1}}, "neighbours_Å": "O 1.84, O 1.93, O 2.02, O 2.05, O 2.18", "guest's_Bader_charge_e": 2.33, "cell's_moment_μB": 2.0, "guest's_Hirshfeld_moment_μB": 1.49, "highest_filled_level": {"over_the_film's_valence_edge_eV": 1.01, "share_on_the_guest": 0.57}, "lowest_empty_level": {"over_the_film's_valence_edge_eV": 2.5, "share_on_the_guest": 0.58}, "atoms_within_3.6_Å_of_the_guest_xyz": "O -0.68 -0.70 1.56; O 1.80 0.45 -0.52; O -0.22 2.00 0.20; O 0.81 -1.83 -0.47; O -0.31 0.53 -2.09; Si -1.73 2.64 -0.04; O 2.45 0.29 2.14; O -2.85 1.61 0.47; Y 3.01 -1.33 0.63; Si 0.43 -2.96 -1.62; Y 2.21 -0.50 -2.56; Y 2.08 2.65 -0.76; Si -1.08 1.81 -2.77; Y -1.67 -3.05 0.84"}, "cell 2": {"from_its_crystal_eV": 1.61, "charge_correction_in_that_eV": 1.53, "film's_bonds_changed": {"broken": {"Y–O": 28, "Si–O": 1}, "made": {"Y–O": 22, "Si–O": 2}}, "neighbours_Å": "O 1.89, O 1.95, O 2.01, O 2.09, O 2.10", "guest's_Bader_charge_e": 2.43, "cell's_moment_μB": 2.0, "guest's_Hirshfeld_moment_μB": 1.54, "highest_filled_level": {"over_the_film's_valence_edge_eV": 1.46, "share_on_the_guest": 0.61}, "lowest_empty_level": {"over_the_film's_valence_edge_eV": 2.82, "share_on_the_guest": 0.53}, "atoms_within_3.6_Å_of_the_guest_xyz": "O 0.19 1.84 -0.40; O 0.74 -0.94 1.53; O -1.15 -1.17 -1.16; O 1.63 -0.21 -1.29; O -1.65 0.57 1.16; O 0.35 1.92 2.16; Si 0.42 2.91 0.83; O 2.97 0.53 0.84; Si -1.28 1.11 2.68; Si 3.10 0.42 -0.75; O -1.92 1.48 -2.23; Si 0.90 -0.77 3.19; Si -2.47 -2.18 -0.86; Y -3.32 1.12 -0.51; Y -1.13 -0.34 -3.37"}}}, "+5": {"mean_from_its_crystal_eV": {"r²SCAN": 2.44, "r²SCAN+rVV10": 2.12, "PBEsol": 2.47}, "mean_from_the_free_atom_eV": {"r²SCAN": -5.48, "r²SCAN+rVV10": -6.23, "PBEsol": -6.68, "HSE06": -6.31, "DD-PBE0": -6.79}, "r²SCAN_lowest_sites": {"cell 1": {"from_its_crystal_eV": 2.6, "charge_correction_in_that_eV": 3.44, "film's_bonds_changed": {"broken": {"Y–O": 9, "Si–O": 1}, "made": {"Y–O": 5, "Si–O": 1}}, "neighbours_Å": "O 1.80, O 1.83, O 1.97, O 2.01, O 2.06", "guest's_Bader_charge_e": 2.73, "cell's_moment_μB": 1.0, "guest's_Hirshfeld_moment_μB": 0.78, "highest_filled_level": {"over_the_film's_valence_edge_eV": 0.04, "share_on_the_guest": 0.62}, "lowest_empty_level": {"over_the_film's_valence_edge_eV": 1.81, "share_on_the_guest": 0.56}, "atoms_within_3.6_Å_of_the_guest_xyz": "O -0.67 -0.70 1.52; O 1.78 0.37 -0.25; O -0.64 0.45 -1.81; O -0.21 1.98 0.26; O 0.84 -1.84 -0.40; Si -1.75 2.59 0.12; O -2.79 1.46 0.59; Y 2.29 -0.69 -2.38; O 2.46 0.15 2.32; Si 0.40 -3.03 -1.47; Si -1.26 1.79 -2.60; Y 2.10 2.64 -0.53; Y 3.07 -1.50 0.85"}, "cell 2": {"from_its_crystal_eV": 2.28, "charge_correction_in_that_eV": 2.56, "film's_bonds_changed": {"broken": {"Y–O": 25, "Si–O": 1}, "made": {"Y–O": 19, "Si–O": 2}}, "neighbours_Å": "O 1.84, O 1.92, O 2.00, O 2.02, O 2.03, O 2.30", "guest's_Bader_charge_e": 2.82, "cell's_moment_μB": 1.0, "guest's_Hirshfeld_moment_μB": 0.78, "highest_filled_level": {"over_the_film's_valence_edge_eV": -0.01, "share_on_the_guest": 0.62}, "lowest_empty_level": {"over_the_film's_valence_edge_eV": 1.47, "share_on_the_guest": 0.58}, "atoms_within_3.6_Å_of_the_guest_xyz": "O 0.03 1.72 -0.65; O 0.69 -1.13 1.39; O -1.69 0.36 1.01; O -1.03 -1.33 -1.13; O 1.62 -0.33 -1.19; O 0.37 1.47 1.73; Si 0.47 2.74 0.63; Si -1.29 0.89 2.57; O 3.13 0.30 0.83; Si 3.17 0.24 -0.77; O -1.98 1.27 -2.30; Si 0.91 -0.98 3.07; Si -2.41 -2.30 -0.91; O -0.28 0.01 3.57"}}}}, "doubts": ["The cells are too small for a higher charge, which may be stabler."], "run_times": ["the guest's starting places, by geometry alone, 2 runs: 9 to 10 s each on 4 vCPUs (AMD EPYC 9755).", "relaxations with a learned potential, and not DFT, 24 runs (111 atoms): 7 to 35 s each on one shared H100.", "relaxations at each charge, in r²SCAN at the searches' cutoff, in our DFT code, 2 runs (111 atoms): 351 to 362 s each on one H100.", "relaxations at each charge, in r²SCAN at the searches' cutoff, in our DFT code, 15 runs (111 atoms): 553 to 4,758 s each on 4 vCPUs (AMD EPYC 9755).", "single points in r²SCAN, then r²SCAN+rVV10, then PBEsol, with the search for lower states, in our DFT code, 14 runs (110 to 111 atoms): 135 to 625 s each on 8 vCPUs (AMD EPYC 9755, Intel Xeon).", "single points in HSE06, then DD-PBE0, with the search for lower states, in our DFT code, 2 runs (110 atoms): 15 to 20 s each on one H200.", "relaxations of the film with the guest taken out, in r²SCAN at the searches' cutoff, in our DFT code, 8 runs (110 atoms): 333 to 1,255 s each on 4 vCPUs (AMD EPYC 9755).", "single points in r²SCAN, with the search for lower states, in our DFT code, 8 runs (110 atoms): 141 to 634 s each on 8 vCPUs (AMD EPYC 9755).", "single points in HSE06, then DD-PBE0, with the search for lower states, in our DFT code, 12 runs (111 atoms): 27 to 52 s each on one H100.", "the free atom in r²SCAN, in our DFT code (1 atoms): 44 s on 8 vCPUs (AMD EPYC).", "the free atom in r²SCAN+rVV10, in our DFT code (1 atoms): 45 s on 8 vCPUs (AMD EPYC).", "the free atom in PBEsol, in our DFT code (1 atoms): 18 s on 8 vCPUs (AMD EPYC).", "the free atom in HSE06, in our DFT code (1 atoms): 46 s on 8 vCPUs (AMD EPYC).", "the free atom in DD-PBE0, in our DFT code (1 atoms): 72 s on 8 vCPUs (AMD EPYC 9755).", "the guest's own crystal, relaxed in r²SCAN, in our DFT code (1 atoms): 10 s on 8 vCPUs (AMD EPYC).", "the guest's own crystal, relaxed in r²SCAN+rVV10, in our DFT code (1 atoms): 9 s on 8 vCPUs (AMD EPYC).", "the guest's own crystal, relaxed in PBEsol, in our DFT code (1 atoms): 8 s on 8 vCPUs (AMD EPYC)."]}